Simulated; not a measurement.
{"formula": "V4Co2N", "space_group": "Fd-3m", "property": "pair of antisites", "of": {"defect": "Co and V on each other's sites", "charge": 0}, "method": {"name": "r²SCAN supercell, relaxed in a fixed cell", "program": "dft", "known_error": "It wasn't checked against measurement; in our tests larger cells changed it by up to 0.52 eV, and may change it by more where the two atoms aren't neighbours or leave their sites."}, "notes": ["Two nearby atoms of unlike elements, from among Co and V, were exchanged in a ferromagnetic supercell of 112 atoms that repeats every 10.8 Å, and all atoms were relaxed in the fixed cell.", "An element's sites are numbered in the order in which the structure lists them.", "The remaining notes are on the crystal's structure and ground state.", "r²SCAN can give a metal moments that are too large, or that the real one lacks, and can choose the wrong order."], "values": {"energy_to_exchange_two_nearby_atoms_eV": 1.3}, "structure": {"origin_choice": 2, "cell": {"a": 10.775}, "sites": [["V", "16c", 0, 0, 0], ["V", "48f", 0.4396, 0.125, 0.125], ["Co", "32e", 0.2083, 0.2083, 0.2083], ["N", "16d", 0.5, 0.5, 0.5]], "relaxed_in": "r²SCAN", "starting_structure": "a calculated one from the Materials Project"}, "ground_state": {"method": "r²SCAN", "program": "dft", "energy_above_hull_meV_per_atom": 3, "magnetic_order": "ferromagnetic"}, "notes_on_the_results": {"notes": ["The cheapest pair is Co–V1 (2.33 Å), whose exchange takes 1.30 eV.", "The mean distance to the atoms that were nearest to each site goes from 2.47 to 2.50 Å with V on Co's site (4 Co and 5 V, which end at 2.30 to 2.60 Å) and from 2.33 to 2.33 Å with Co on V1's site (1 V and 5 Co).", "The exchanged atoms' moments: Co −1.3 μB, against +1.2 on its own site. Each is counted in a sphere whose size follows the atom's shortest bond, so part of a change can come from that. It changes the crystal's net moment by −6.88 μB.", "A learned potential (PET-OMat) gave DFT its first guess, and found no other low minimum by pushing the atoms around this pair, leaving aside any in which it goes back. Further pairs were relaxed only with that potential, which puts Co–V2 (2.55 Å) and Co–V2 (2.80 Å) higher, though it can misrank them."]}, "run_times": {"this_property": ["Choice of a supercell: 1 s on 16 vCPUs (AMD EPYC).", "The learned potential PET-OMat, relaxations of a supercell with an antisite pair (112 atoms, 3 defect positions): 40 s on 16 vCPUs (AMD EPYC).", "r²SCAN relaxation in a fixed cell, 3 runs (112 atoms, 3×3×3 k-mesh, spin-polarised): from 6.7 min (4 steps) to 11 min (5 steps) on 16 vCPUs (AMD EPYC), summing to 28 min.", "r²SCAN single point, 4 runs (spin-polarised): from 28 s (28 atoms, 8×8×8 k-mesh) to 9.2 min (112 atoms, 3×3×3 k-mesh) on 16 vCPUs (AMD EPYC), summing to 23 min.", "r²SCAN single point (28 atoms, 108 k-points, spin-polarised): 38 s on 4 vCPUs (AMD EPYC).", "r²SCAN single point (112 atoms, 128 k-points, spin-polarised): 10 min on 32 vCPUs (AMD EPYC).", "Together these used 19 vCPU-hours.", "Its runs, timed or not, include those on the perfect crystal."]}}